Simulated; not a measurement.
{"formula": "Ag3AuF8", "space_group": "C222", "property": "electric field gradients and quadrupole couplings", "method": {"name": "r²SCAN", "program": "dft", "known_error": "These runs use the DFT code's usual PAW data, as the ground state did."}, "notes": ["The gradients are for atoms at rest. Vzz is the tensor's principal value of largest size. A coupling is the size of eQVzz/h, for the isotope's tabulated quadrupole moment Q (Stone, IAEA, INDC(NDS)-0833, 2021). A site's number counts its element's sites in the structure's order.", "Spin–orbit coupling is left out, which can move the gradients at and beside Au. In our tests it moved some heavy elements' by next to nothing, and Bi's in Bi₂Se₃ by over half.", "The gradients are those of the magnetic state, whose order, uneven filling of the orbitals or slight distortion can give a site a gradient or an asymmetry that the structure's symmetry forbids. Where it makes a site's atoms differ, the largest is given. An NQR line leaves out the hyperfine field of that order, which would split it.", "The remaining notes are on the crystal's structure and ground state.", "Without a U, r²SCAN can turn an insulating oxide or halide with moments into a metal.", "r²SCAN can give a metal moments that are too large, or that the real one lacks, and can choose the wrong order."], "caution": "Some of these results are doubtful; see the notes after them.", "values": {"sites": {"Ag1": {"Vzz_1e21_V_per_m2": 11.2, "asymmetry": 0.08}, "Ag2": {"Vzz_1e21_V_per_m2": 5.45, "asymmetry": 0.8}, "Au": {"Vzz_1e21_V_per_m2": -29.8, "asymmetry": 0.08, "Vzz_axis": "along b", "isotope": "197Au", "quadrupole_coupling_size_MHz": 395, "highest_NQR_line_MHz": 198}, "F1": {"Vzz_1e21_V_per_m2": -12.2, "asymmetry": 0.36}, "F2": {"Vzz_1e21_V_per_m2": 21.5, "asymmetry": 0.16}, "F3": {"Vzz_1e21_V_per_m2": 20.4, "asymmetry": 0.17}}}, "structure": {"cell": {"a": 5.413, "b": 11.318, "c": 6.567}, "sites": [["Ag", "2a", 0, 0, 0], ["Ag", "4k", 0.25, 0.25, 0.7465], ["Au", "2d", 0, 0, 0.5], ["F", "4g", 0, 0.195, 0], ["F", "4h", 0, 0.2399, 0.5], ["F", "8l", 0.2511, 0.4958, 0.7112]], "relaxed_in": "r²SCAN", "starting_structure": "a calculated one from the Alexandria database"}, "ground_state": {"method": "r²SCAN", "program": "dft", "energy_above_hull_meV_per_atom": 116, "magnetic_order": "antiferromagnetic"}, "notes_on_the_results": {"notes": ["By Löwdin's projections in the DFT code, Au's d orbitals hold 8.83 electrons, and dxy + dx²−y² − (dxz + dyz)/2 − dz² is −0.92, with z along the axis of Vzz. These counts move charge from anions to cations, so they compare only between sites with like neighbours, and to about 0.03 electron. A positive imbalance makes Vzz more positive, but uneven p orbitals, which aren't counted, often outweigh it.", "The gradient at Au is less sure than the known error says. Those of linear gold(I) were 11 to 38% too small, and those of square-planar gold(III) up to 1.9 mm/s off, most of all where the measured one is near zero.", "At Ag1, Ag2, F1, F2 and F3, a coarser mesh of k-points may change the gradient by up to a quarter, or by 0.04 × 10²¹ V/m² where it is small.", "Where the asymmetry is near 1, Vzz's sign and axis say little."]}, "run_times": {"this_property": ["r²SCAN single point with electric field gradients (24 atoms, 576 k-points, spin-polarised): 3.4 min on 16 vCPUs (Intel Xeon).", "r²SCAN single point with electric field gradients on a coarser k-mesh as a check (24 atoms, 240 k-points, spin-polarised): 3.1 min on 16 vCPUs (Intel Xeon).", "r²SCAN single point (24 atoms, 240 k-points, spin-polarised): 2.0 min on 16 vCPUs (AMD EPYC).", "Together these used 2.3 vCPU-hours."]}}